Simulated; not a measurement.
{"property": "hyperfine couplings of a paramagnetic defect, as ESR and ENDOR would see them", "host": "monoclinic HfO₂", "formula": "HfO2", "defect": "C on a site of O next to Sn on a site of Hf", "symbol": "C_O–Sn_Hf", "charge": -1, "spin_S": "1/2", "lies_on": "site 1 of O's 2 kinds (4 Hf at a mean 2.20 Å in the crystal)", "method": "Every coupling is calculated by DFT, and not measured, in the plane-wave PAW program VASP 6.6.1 (a patched build), with the tensors as in Szász, Hornos, Marsman and Gali (Phys. Rev. B 88, 075202). Each is under its method's name: the screened hybrid HSE06; DD-PBE0, an unscreened hybrid with a share of 1/ε∞ = 0.22 of exact exchange (with ε∞ from r²SCAN in our DFT code); the meta-GGA r²SCAN; or the GGA PBEsol. With less exact exchange a trapped carrier tends to spread further. The cell has 144 sites, on r²SCAN's lattice from our DFT code, with the Γ point alone, a cutoff of 400 eV and the PAW files C, Hf_sv, O and Sn_d_GW. The starting structure and the spin came from an earlier search over sites, shapes and spins, in r²SCAN and HSE06 in our DFT code. HSE06 relaxed it at that spin, aiming at forces under 0.05 eV/Å. Each method was then made self-consistent at that one structure and spin, from HSE06's orbitals. The contact term includes VASP's perturbative term for the core's polarisation at C and O, which VASP finds with a GGA's potential in every method. It leaves out the frozen core's polarisation at Hf and Sn. No quadrupole coupling is given for Hf, as the field gradient there depends too much on the PAW file or on spin–orbit coupling. The calculation is scalar-relativistic, with no spin–orbit coupling, and so has no g shift and no orbital term. It has no vibrations either. Nuclear spins, moments and abundances are from EasySpin's table, after Stone (IAEA INDC(NDS)-0658 and 0650).", "lab_check": "For nuclei other than transition-metal guests' own, the method passed its check against 73 measured couplings of 45 centres: HSE06's median error in a coupling's size was 7%, with 65 within 30%. DD-PBE0's was 7%, r²SCAN's 10% and PBEsol's 19%. HSE06's median error in 16 measured quadrupole couplings' sizes was 8%, and 58 of 71 centres had the point group of their source's model. Signs weren't checked, and many of the measured values were read from abstracts or from others' tables. Another 8 measured centres have no finished calculation.", "known_error": "In tests in HSE06 on a few centres, the largest coupling of the atom with the most spin changed by up to 7% in a cell twice as large (5 centres, in SiC, AlN, Si₃N₄ and HfO₂), by up to 3% with a higher cutoff and finer grids (9 centres), and by under 1% when relaxed further (10). In the first two of those tests, weaker couplings changed by up to 11% and 6%. All of those were at the Γ point. For five more centres in smaller cells of InGaZnO₄, In₂O₃ and ZnO, three of them at a mean-value point, the higher cutoff and finer grids changed none by over 4%. In narrower gaps the spin reaches further, and the errors are larger: for Se⁺ in Si, in PBEsol, 512 sites on a mesh changed the nearest Si's coupling by about 20%, and a weaker one by over a factor of two. Each PAW file was tested on a few small radicals or free ions, against all-electron X2C in PySCF in the same functional, with the coupling's operator by our own code. Each isotope below has VASP's error in a for the worst test with s-like spin, and for the worst with pure p or d spin, whose a comes from polarisation alone, where there was such a test. Those errors are percentages of the all-electron HSE06 value, and a positive one lies on the side away from zero. With p or d spin, much of r²SCAN's and PBEsol's difference from HSE06 in a is this error in the core's treatment, so b and the atoms' spins compare the functionals more fairly. The field gradients weren't tested in that way. Quadrupole couplings of B, Zn, Ga, Ge and In may be somewhat off. Searching 61 defects again, with three times the random moves, found a lower state at 7 of their 183 stable charges (4%).", "definitions": "Couplings are for H = S·A·I, with the state's whole spin S, and include the sign of the isotope's magnetic moment. The isotropic part a is the contact term. The axial part b is half of the dipolar principal value of largest size, so an axial tensor has a + 2b along its axis and a − b across it. At g = 2, 28.0 MHz splits a line by 1 mT. Vzz is the electric field gradient's principal value of largest size, and η is |Vxx − Vyy|/|Vzz|. In the methods other than HSE06, b and Vzz are from the principal values whose axes lie nearest to HSE06's. An atom's spin is the net spin, in electrons, of all the space that is nearer to it than to any other atom, so a vacancy's is shared among its neighbours. The parts by angular momentum are those within its PAW sphere, which misses much of a diffuse orbital and can take in some of a neighbour's. Places are in Å from the defect's middle. They and the axes are in the Cartesian frame of the primitive cell below. A small v is a vacancy.", "notes": ["In the search this charge was never the lowest, at any Fermi level in the gap, so it would be seen only out of equilibrium, as after light or irradiation."], "structure_in_HSE06": {"in_words": "One C lies on a 4-fold site of O, with 1 Sn at 2.06 Å, 3 Hf at 2.24 to 2.31 Å and 5 O at 2.68 to 2.84 Å. One Sn lies on a 7-fold site of Hf, with 6 O at 2.05 to 2.61 Å and 1 C at 2.06 Å. Those two atoms are 2.06 Å apart.", "atoms_as_element_x_y_z_spin": ["C -0.34 -0.66 -0.71 0.73", "Sn 0.34 0.66 0.71 -0.01", "O 1.37 2.24 -0.08 0.00", "O 2.10 -0.39 0.98 0.00", "O 1.01 1.34 2.55 0.00", "O -1.30 1.81 1.60 0.00", "Hf -2.01 -1.85 0.20 0.03", "Hf 0.67 -2.28 -1.97 0.00", "Hf -1.58 0.29 -2.41 0.07", "O -0.90 -0.91 1.93 0.03", "O -1.01 1.90 -1.15 0.04", "O -2.77 -1.22 -1.70 0.00", "O 0.00 -0.84 -3.41 0.02", "O -0.89 -3.43 -1.00 0.02", "O 1.43 -2.98 -0.09 0.02"]}, "spin_on_all_atoms_by_element": {"HSE06": {"C": 0.73, "Hf": 0.11, "O": 0.16, "Sn": -0.01}, "DD-PBE0": {"C": 0.73, "Hf": 0.11, "O": 0.17, "Sn": -0.01}, "r²SCAN": {"C": 0.72, "Hf": 0.11, "O": 0.18, "Sn": -0.01}, "PBEsol": {"C": 0.67, "Hf": 0.11, "O": 0.22, "Sn": -0.01}}, "isotopes": {"¹¹⁹Sn": {"I": "1/2", "γ/2π_MHz/T": -15.966, "natural_abundance_percent": 8.59, "tests_on_radicals": {"with s-like spin": {"all_electron_a_in_HSE06_MHz": -4108, "VASP's_error_percent": {"HSE06": -2, "r²SCAN": -3, "PBEsol": 4}}, "with pure p spin": {"all_electron_a_in_HSE06_MHz": -1134, "VASP's_error_percent": {"HSE06": -9, "r²SCAN": -22, "PBEsol": 8}}, "VASP's_error_in_b_in_HSE06_percent": 0}}, "¹³C": {"I": "1/2", "γ/2π_MHz/T": 10.708, "natural_abundance_percent": 1.07, "tests_on_radicals": {"with s-like spin": {"all_electron_a_in_HSE06_MHz": 288, "VASP's_error_percent": {"HSE06": 1, "r²SCAN": 9, "PBEsol": 5}}, "with pure p spin": {"all_electron_a_in_HSE06_MHz": 83.2, "VASP's_error_percent": {"HSE06": 5, "r²SCAN": 40, "PBEsol": 19}}, "VASP's_error_in_b_in_HSE06_percent": 3}}, "¹⁷⁷Hf": {"I": "7/2", "γ/2π_MHz/T": 1.728, "Q_barn": 3.37, "natural_abundance_percent": 18.6, "tests_on_radicals": {"with pure d spin": "none", "with s-like spin": {"all_electron_a_in_HSE06_MHz": 511, "VASP's_error_percent": {"HSE06": 10, "r²SCAN": 10, "PBEsol": 12}}, "VASP's_error_in_b_in_HSE06_percent": -7}}, "¹⁷O": {"I": "5/2", "γ/2π_MHz/T": -5.774, "Q_barn": -0.0256, "natural_abundance_percent": 0.038, "tests_on_radicals": {"with s-like spin": {"all_electron_a_in_HSE06_MHz": -275, "VASP's_error_percent": {"HSE06": 3, "r²SCAN": 15, "PBEsol": 6}}, "with pure p spin": {"all_electron_a_in_HSE06_MHz": -58.8, "VASP's_error_percent": {"HSE06": 5, "r²SCAN": 69, "PBEsol": 19}}, "VASP's_error_in_b_in_HSE06_percent": 2}}}, "about_the_shells": "No symmetry was imposed on the runs. The approximate point group has those of the crystal's operations that keep the nearby atoms within 0.07 Å (0.2 Å in a flexible network, if its bonds match), and the main spins and their couplings within 15%, in HSE06 or on a mesh if one was run. Spins and tensors are averaged over it, since the supercell and its k-point often have less symmetry than the defect. Where they split like nuclei by more than that, the group found is too low. A shell is the nuclei of one element that lie about as far from the defect's middle and whose principal values match within about 5% of the largest, by symmetry or by chance. Its values are their mean, and its place, neighbours and axis are those of one of them. Only the defect's own atoms, those with the most spin and the most strongly coupled are given, and none that lies nearly as close to the defect's image in the next cell. The values are for one frozen structure, whose spin can be gathered on fewer atoms than ESR finds. A real centre that hops or tunnels between like distortions shows their average, and one on another of the host's sites may differ.", "approximate_point_group": "C1", "shells": [{"nucleus": "¹¹⁹Sn", "count": 1, "role": "the defect's own", "place_Å": "0.34 0.66 0.71", "from_the_nearest_atom_with_the_most_spin_Å": 2.06, "neighbours": "5 O at 2.05 to 2.34 Å and 1 C at 2.06 Å", "spin_on_each_atom": {"HSE06": -0.006, "DD-PBE0": -0.005, "r²SCAN": -0.006, "PBEsol": -0.005}, "spin_in_its_sphere_in_HSE06": {"s": -0.013, "p": -0.005, "d": 0.006, "f": 0.004}, "isotropic_a_MHz": {"HSE06": 628, "DD-PBE0": 618, "r²SCAN": 606, "PBEsol": 621}, "axial_b_MHz": {"HSE06": -8.38, "DD-PBE0": -8.22, "r²SCAN": -8.69, "PBEsol": -7.12}, "principal_values_in_HSE06_MHz": [644, 629, 611]}, {"nucleus": "¹³C", "count": 1, "role": "the defect's own and the one with the most spin in HSE06", "place_Å": "-0.34 -0.66 -0.71", "neighbours": "1 Sn at 2.06 Å and 3 Hf at 2.24 to 2.31 Å", "spin_on_each_atom": {"HSE06": 0.73, "DD-PBE0": 0.726, "r²SCAN": 0.72, "PBEsol": 0.672}, "spin_in_its_sphere_in_HSE06": {"s": 0.017, "p": 0.354}, "isotropic_a_MHz": {"HSE06": 35.9, "DD-PBE0": 34.7, "r²SCAN": 93.7, "PBEsol": 38.4}, "core's_part_of_a_in_HSE06_MHz": -71.6, "axial_b_MHz": {"HSE06": 61.7, "DD-PBE0": 61.5, "r²SCAN": 62.9, "PBEsol": 56.4}, "principal_values_in_HSE06_MHz": [159, -26.3, -25.2], "axis_of_b_in_HSE06": "-0.12 0.71 -0.69"}, {"nucleus": "¹⁷⁷Hf", "count": 1, "place_Å": "-1.58 0.29 -2.41", "from_the_nearest_atom_with_the_most_spin_Å": 2.31, "neighbours": "6 O at 2.05 to 2.28 Å and 1 C at 2.31 Å", "spin_on_each_atom": {"HSE06": 0.073, "DD-PBE0": 0.073, "r²SCAN": 0.071, "PBEsol": 0.067}, "spin_in_its_sphere_in_HSE06": {"s": 0.003, "p": 0.008, "d": 0.054}, "isotropic_a_MHz": {"HSE06": 109, "DD-PBE0": 107, "r²SCAN": 102, "PBEsol": 86.7}, "axial_b_MHz": {"HSE06": 14.9, "DD-PBE0": 14.9, "r²SCAN": 14.5, "PBEsol": 14.1}, "principal_values_in_HSE06_MHz": [138, 94.9, 92.7], "axis_of_b_in_HSE06": "0.62 -0.35 0.70"}, {"nucleus": "¹⁷⁷Hf", "count": 1, "place_Å": "-2.01 -1.85 0.20", "from_the_nearest_atom_with_the_most_spin_Å": 2.24, "neighbours": "6 O at 2.03 to 2.28 Å and 1 C at 2.24 Å", "spin_on_each_atom": {"HSE06": 0.034, "DD-PBE0": 0.034, "r²SCAN": 0.033, "PBEsol": 0.035}, "spin_in_its_sphere_in_HSE06": {"s": 0.002, "p": 0.004, "d": 0.021}, "isotropic_a_MHz": {"HSE06": 65.4, "DD-PBE0": 64.8, "r²SCAN": 60.8, "PBEsol": 57.1}, "axial_b_MHz": {"HSE06": 8.06, "DD-PBE0": 8.08, "r²SCAN": 8.02, "PBEsol": 7.95}, "principal_values_in_HSE06_MHz": [81.5, 58.4, 56.2], "axis_of_b_in_HSE06": "0.90 0.36 -0.25"}, {"nucleus": "¹⁷O", "count": 1, "place_Å": "-1.01 1.90 -1.15", "from_the_nearest_atom_with_the_most_spin_Å": 2.68, "neighbours": "3 Hf at 2.08 to 2.14 Å", "spin_on_each_atom": {"HSE06": 0.044, "DD-PBE0": 0.045, "r²SCAN": 0.047, "PBEsol": 0.057}, "spin_in_its_sphere_in_HSE06": {"s": 0.002, "p": 0.034}, "isotropic_a_MHz": {"HSE06": -14.0, "DD-PBE0": -13.7, "r²SCAN": -16.1, "PBEsol": -10.8}, "core's_part_of_a_in_HSE06_MHz": 5.71, "axial_b_MHz": {"HSE06": -7.25, "DD-PBE0": -7.38, "r²SCAN": -7.7, "PBEsol": -8.88}, "principal_values_in_HSE06_MHz": [-28.5, -7.0, -6.51], "axis_of_b_in_HSE06": "-0.51 0.78 -0.36", "quadrupole_coupling_eQVzz/h_MHz": {"HSE06": 1.59, "DD-PBE0": 1.56, "r²SCAN": 1.5, "PBEsol": 1.3}, "η_in_HSE06": 0.6}, {"nucleus": "¹⁷O", "count": 1, "place_Å": "-0.90 -0.91 1.93", "from_the_nearest_atom_with_the_most_spin_Å": 2.71, "neighbours": "3 Hf at 2.08 to 2.26 Å and 1 Sn at 2.34 Å", "spin_on_each_atom": {"HSE06": 0.025, "DD-PBE0": 0.026, "r²SCAN": 0.027, "PBEsol": 0.03}, "spin_in_its_sphere_in_HSE06": {"s": 0.002, "p": 0.018}, "isotropic_a_MHz": {"HSE06": -14.1, "DD-PBE0": -13.9, "r²SCAN": -15.6, "PBEsol": -12.2}, "core's_part_of_a_in_HSE06_MHz": 2.86, "axial_b_MHz": {"HSE06": -4.09, "DD-PBE0": -4.13, "r²SCAN": -4.47, "PBEsol": -4.58}, "principal_values_in_HSE06_MHz": [-22.2, -10.2, -9.73], "axis_of_b_in_HSE06": "-0.44 0.03 0.90", "quadrupole_coupling_eQVzz/h_MHz": {"HSE06": -1.12, "DD-PBE0": -1.13, "r²SCAN": -1.21, "PBEsol": -1.18}, "η_in_HSE06": 0.22}, {"nucleus": "¹⁷O", "count": 1, "place_Å": "0.00 -0.84 -3.41", "from_the_nearest_atom_with_the_most_spin_Å": 2.73, "neighbours": "4 Hf at 2.14 to 2.23 Å", "spin_on_each_atom": {"HSE06": 0.023, "DD-PBE0": 0.023, "r²SCAN": 0.025, "PBEsol": 0.029}, "spin_in_its_sphere_in_HSE06": {"s": 0.001, "p": 0.017}, "isotropic_a_MHz": {"HSE06": -7.1, "DD-PBE0": -6.9, "r²SCAN": -8.36, "PBEsol": -5.51}, "core's_part_of_a_in_HSE06_MHz": 2.79, "axial_b_MHz": {"HSE06": -3.8, "DD-PBE0": -3.85, "r²SCAN": -4.15, "PBEsol": -4.49}, "principal_values_in_HSE06_MHz": [-14.7, -3.35, -3.24], "axis_of_b_in_HSE06": "0.21 0.06 0.98", "quadrupole_coupling_eQVzz/h_MHz": {"HSE06": -0.77, "DD-PBE0": -0.77, "r²SCAN": -0.76, "PBEsol": -0.72}, "η_in_HSE06": 0.38}, {"nucleus": "¹⁷⁷Hf", "count": 1, "place_Å": "0.67 -2.28 -1.97", "from_the_nearest_atom_with_the_most_spin_Å": 2.28, "neighbours": "6 O at 2.06 to 2.27 Å and 1 C at 2.28 Å", "spin_on_each_atom": {"HSE06": -0.001, "DD-PBE0": -0.001, "r²SCAN": -0.003, "PBEsol": 0.002}, "spin_in_its_sphere_in_HSE06": {"d": -0.003}, "isotropic_a_MHz": {"HSE06": -13.2, "DD-PBE0": -12.7, "r²SCAN": -18.1, "PBEsol": -9.89}, "axial_b_MHz": {"HSE06": -0.61, "DD-PBE0": -0.6, "r²SCAN": -0.82, "PBEsol": -0.39}, "principal_values_in_HSE06_MHz": [-14.4, -12.8, -12.3], "axis_of_b_in_HSE06": "0.71 -0.70 -0.08"}], "agreement_between_methods": {"about": "Each is against HSE06. The overlap is 1 − Σ|s − s′|/Σ(|s| + |s′|) over all atoms, and is 1 where their spins are the same. The counts and the mean are over the shells above that have a principal value of 5 MHz or more in HSE06, and the mean is of the changes' sizes, in the principal value whose axis lies nearest to that of HSE06's largest. DD-PBE0 has nearly HSE06's share of exact exchange in this host, so their agreement is little test.", "DD-PBE0": {"overlap_of_the_atoms'_spins": 1.0, "shells_with_the_same_sign_of_a": "8 of 8", "same_strongest_shell": true, "mean_change_in_the_largest_principal_value_percent": 1}, "r²SCAN": {"overlap_of_the_atoms'_spins": 0.98, "shells_with_the_same_sign_of_a": "8 of 8", "same_strongest_shell": true, "mean_change_in_the_largest_principal_value_percent": 15}, "PBEsol": {"overlap_of_the_atoms'_spins": 0.94, "shells_with_the_same_sign_of_a": "8 of 8", "same_strongest_shell": true, "mean_change_in_the_largest_principal_value_percent": 8}}, "host_crystal": {"space_group": "P2_1/c", "primitive_cell_Å": ["5.1136 0.0000 -0.0068", "0.0000 5.1816 0.0000", "-0.8647 0.0000 5.2237"], "supercell_matrix": [[-1, 2, -1], [1, 2, 1], [2, -1, -1]], "nearest_image_Å": 12.4}, "run_times": ["a rough start in PBEsol or PBEsol+U, an HSE06 relaxation, and the couplings in HSE06 and then in the three other methods, in VASP (144 atoms): 9,626 s on 16 vCPUs (AMD EPYC)."]}